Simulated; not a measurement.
{"formula": "Sr2GaBi4", "space_group": "I4/mmm", "property": "Bader charges", "method": {"name": "r²SCAN+rVV10, with Bader's analysis of the density", "program": "our DFT code", "known_error": "In our tests on over 100 crystals, our DFT code's and VASP's mean charges of an element differed by 0.01 e in the median, and by about 0.3 e at most, in perchlorates, where our DFT code's match a calculation with all the electrons."}, "notes": ["A Bader charge is not an oxidation state: in a salt it's usually smaller, and in an alloy it also counts how the atoms share the space.", "Our own script averages the atoms' charges, and gives any maximum of the density on a bond between two like atoms of a non-metal or metalloid to those atoms.", "Electrons between the atoms, as in an electride, count as an atom's unless the density has a maximum there.", "The values leave out spin–orbit coupling."], "values": {"mean_charges_e": {"Sr": 1.36, "Ga": -0.18, "Bi": -0.63}, "mean_basin_volumes_Å3": {"Sr": 20.6, "Ga": 25.9, "Bi": 40.6}}, "structure": {"cell": {"a": 6.715, "c": 10.187}, "sites": [["Sr", "4c", 0, 0.5, 0], ["Ga", "2a", 0, 0, 0], ["Bi", "8f", 0.25, 0.25, 0.25]], "relaxed_in": "r²SCAN+rVV10", "starting_structure": "a calculated one from the Alexandria database"}, "ground_state": {"method": "r²SCAN+rVV10", "program": "our DFT code", "energy_above_hull_meV_per_atom": 103, "magnetic_order": "none"}, "run_times": {"this_property": ["Our DFT code, r²SCAN+rVV10 single point with Bader charges (7 atoms, 432 k-points): 25 s on 4 vCPUs (AMD EPYC)."]}}